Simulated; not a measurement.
{"formula": "SeBrCl3", "space_group": "Cc", "property": "spin–orbit splittings at the band edges", "method": {"name": "r²SCAN with spin–orbit coupling", "program": "dft", "known_error": "In our tests on 11 semiconductors with no atom heavier than tellurium, r²SCAN's split-off energies were typically 5% under the measured ones (in Carrier and Wei, arXiv:cond-mat/0403409), while its gaps are usually too narrow, and its spin splittings have had only one test against measurement (Sakano et al., arXiv:1205.3005)."}, "notes": ["The bands, and so the gap, were made self-consistent with spin–orbit coupling, with no atom moved.", "Coordinates of k are in the reciprocal axes of the conventional cell.", "The remaining notes are on the crystal's structure and ground state.", "The gap of a halide in r²SCAN+rVV10 is typically 25 to 35% too narrow, by our tests."], "structure": {"cell": {"a": 7.278, "b": 14.588, "c": 6.213, "beta": 124.17}, "sites": [["Se", "4a", 0, 0.0785, 0], ["Br", "4a", 0.2389, 0.1843, 0.99], ["Cl", "4a", 0.2392, 0.0646, 0.4704], ["Cl", "4a", 0.257, 0.4353, 0.0321], ["Cl", "4a", 0.2805, 0.3217, 0.5146]], "relaxed_in": "r²SCAN+rVV10", "starting_structure": "a calculated one from the Alexandria database"}, "values": {"r²SCAN_gap_without_the_coupling_eV": 2.62, "r²SCAN_gap_with_the_coupling_eV": 2.56, "valence_top_at": "near k = (0.06, 1, −0.03)", "conduction_bottom_at": "near k = (0, 0, 0.44)", "valence_spin_splitting_meV": 6, "valence_spin_splitting_coefficient_α_eV_Å": 0.11, "conduction_spin_splitting_meV": 9}, "ground_state": {"method": "r²SCAN+rVV10", "program": "dft", "energy_above_hull_meV_per_atom": 23, "magnetic_order": "none"}, "notes_on_the_results": {"notes": ["Without the coupling, the valence edge at the zone-boundary point k = (0, 1, 0) has three levels within 275 meV. With it, the second pair of levels there lies 180 meV lower than the first, and the third 339 meV lower. The closest fit to one threefold level has a split-off energy of 163 meV. That doesn't count as a value, since without the coupling another level lies only 137 meV beyond them, and may be among those pairs.", "Without the coupling, the conduction edge isn't a threefold level that lies clear of the other bands, so it gets no split-off energy.", "Spins at the valence edge: the band's two branches lie 6.3 meV apart. The edge lies 0.048 Å⁻¹ from the zone-boundary point k = (0, 1, 0), where time reversal makes them meet, and under 1 meV higher than the band there. Near that point they part by 2αk, with a linear coefficient α of 0.11 eV Å along [0 1 0], 0.07 along [3 0 −1], and next to nothing at right angles to both. The spins mix Rashba's pattern with Dresselhaus's. Their component along any one axis makes up at most 81% of their squared length, with each direction of k weighted by its splitting squared. But the spin–orbit field that splits the branches keeps less to one axis than the spins do, since they follow it more fully along some axes than along others. The field's share, which is the largest α² over the sum of α² along α's three principal axes, is 73%, and counts as the overall share. Rashba's pattern makes up 81% of the spins' squared length, with the same weights.", "Spins at the conduction edge: the band's two branches lie 9.3 meV apart. The edge lies 0.076 Å⁻¹ from the zone-boundary point k = (0, 0, 0.5), where time reversal makes them meet, and 14 meV lower than the band there. That is more than the splitting, so the edge has been moved by something else, and no linear coefficient describes it."]}, "run_times": {"this_property": ["r²SCAN single point, 2 runs (10 atoms): 8 s (40 k-points) and 14 s (144 k-points) on 4 vCPUs (AMD EPYC).", "r²SCAN single point with band energies (10 atoms, 40 k-points, bands at 79 k-points): 15 s on 16 vCPUs (Intel Xeon).", "r²SCAN single point with band energies, 2 runs (10 atoms, 40 k-points): 7 s (bands at 10 k-points) and 7 s (bands at 15 k-points) on 4 vCPUs (AMD EPYC).", "r²SCAN+SOC single point with band energies (10 atoms, 40 k-points, with a search for the band edges over many further k-points): 22 s on 16 vCPUs (AMD EPYC).", "Together these used 12 vCPU-minutes."]}}